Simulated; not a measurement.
{"film": "amorphous In–Ga–Zn oxide (In:Ga:Zn = 3:1:1)", "defect": "one added F", "series": "Added F atoms in amorphous In–Ga–Zn oxide (In:Ga:Zn = 3:1:1), from site to site", "method": "Plane-wave PAW DFT in our DFT code, at the one k-point (¼, ¼, ¼) and at the film's own fixed lattice. r²SCAN found the structures, with the middle of a smooth cutoff at 330 eV in the searches and then at 540 eV. HSE06, DD-PBE0 and HISS are single points at those structures, at 510 eV. DD-PBE0 has 1/ε∞ = 0.26 of exact exchange, by the film's calculated ε∞, and HISS is a double range-separated hybrid. An even number of electrons was relaxed without spin, and then tested for a lower magnetic state in r²SCAN, but not in the hybrids. \"HSE06, relaxed\" is no single point, but has each structure converged again in HSE06. At each charge DFT relaxed starting structures about the site. Where a first round of those gave a form of the wanted sort, with an even number of electrons, a learned potential proposed more. The lowest form of that sort was taken, which needn't be the lowest in the cell. Where hops were searched, it then settled, step by step, into any lower minimum that it reaches with its charge kept, either over less than 0.2 eV or, if that minimum is no hop away, by a way no higher than its lowest hop. The film wasn't annealed about it. Only the ion F⁻ was searched, between the film's atoms or in the place of an O that it pushes out. The first starts lay within about 3.5 Å of the chosen O, and were followed wherever they relaxed to. A formation energy has the Fermi level at the same method's conduction edge, counts F from ½F₂ at rest, and has Kumagai and Oba's correction for a charge's images. The edges are from a 2×2×2 mesh through Γ. Electrons that spread over more than a quarter of the atoms are the band's, and give no value. Atoms' charges and spins, lengths and harmonic wavenumbers are r²SCAN's, the last with all but the defect's own atoms held. A free energy adds the ideal gases, those atoms' modes and an O₂'s spin states, less the chosen O's three modes for each O of the film that those atoms include or replace, and no other change in the film's vibrations or edges. To see whether the glass itself had relaxed, each of r²SCAN's forms was undone and relaxed, which can miss a gain. A form one hop away wasn't, and may include one. It's the end of a hop that was recorded, and others may end lower. In, Ga and Zn count as bonded to O, F or N within 2.65, 2.35 and 2.5 Å, and to Cl within 0.35 more. Two anions are bonded within 2.1 Å, or 2.3 with Cl. A metal's count of O leaves out an added O₂. Its bond to O is broken or made if it passes that length by 0.15 Å on both sides. Coordinates are in Å from the middle of the defect's anions, or from the O that has most of a lone hole, as are a form's distances to the chosen site and to other forms. The film's change leaves out any atom that is added or taken out, with its bonds.", "film's_making": "The film is modelled by 8 cubic, periodic and stoichiometric cells of 168 atoms, with no surface and no hydrogen of their own. A learned potential cooled each from a melt, at 10 K/ps from 1,900 to 700 K, at no pressure. r²SCAN relaxed the cells to zero pressure, though a cube keeps a shear stress of about 1 GPa, and aged them: it put a vacancy (neutral, and +2) or a proton at each O, or a hydride beside each metal atom, relaxed, undid that and relaxed again, and kept any form that was over 0.04 eV lower with no O–O or metal–metal bond. A wider search can still find lower ones. A sputtered or ALD film isn't made so, and its structure may differ.", "known_errors": "At 30 sites of ten such defects in three compositions, r²SCAN's search was repeated with up to twice the starts and other random shakes. Of their 55 forms, 51 kept their energy within 0.05 eV. The other four differed by 0.3 to 0.5 eV (20 to 35% of r²SCAN's mean gap), two each way, so a search can miss a lower form. In cells four times as large, relaxed again in r²SCAN at the lower cutoff and with no new search, 55 formation energies moved by 0.13 eV, and 39 levels by 0.12 (root mean squares; both about 9% of that gap). Those of charged added O, of two holes and of two trapped electrons moved by up to 0.5. At the same structures, 16 r²SCAN levels differed in VASP by 0.04 eV, and 47 formation energies by 0.08 (root mean squares; 3 and 6% of that gap).", "lab_check": "No energy or level of this defect in an amorphous film was compared with a measurement, so those and their trends with composition are unchecked. In crystals, the enthalpies of making ZnF₂ and GaF₃ from their metals' oxides and F₂, with O₂ given off, were compared with measured ones, at 298 K and with r²SCAN's harmonic modes. HSE06's were 2.5% off (0.05 eV for each F; a root mean square), within our bar of 0.2 eV, r²SCAN's and DD-PBE0's 3%, and HISS's 6%. HSE06's gap of amorphous InGaZnO₄ is 21% under measured ones, and DD-PBE0's and HISS's are 8 to 9% over.", "cell": {"atoms": "In42 Ga14 Zn14 O98", "side_Å": 12.91, "film's_density_g/cm³": 6.27}, "site": "cell 7, site 151, an O that was chosen at random, apart from its cell's others", "cell's_gap_eV": {"r²SCAN": 1.14, "HSE06": 2.19, "DD-PBE0": 2.97, "HISS": 3.07, "HSE06, relaxed": 2.24}, "calculated_static_permittivity_in_the_correction": 13.9, "charges": [{"charge": "−1", "starting_structures": "45", "it_is": "a fluoride ion", "its_anions": [{"atom": "F", "its_metals_(and_how_many_O_each_has)": "Zn at 2.13 Å (4 O), In at 2.21 Å (5 O), Ga at 2.24 Å (5 O)", "Bader_charge_e": -0.81}], "from_the_chosen_site_Å": 4.72, "film's_change": {"furthest_move": "O by 0.51 Å", "move_over_0.5_Å": "1 O", "bonds_broken": "2 In–O and 1 Ga–O", "bonds_made": "1 Ga–O"}, "atoms_within_3.5_Å_xyz": "F 0.00 0.00 0.00; Zn 0.18 0.80 1.97; In -1.23 -1.83 -0.11; Ga 0.90 -0.18 -2.04; O 2.17 0.82 -1.11; O -0.55 -1.74 1.89; O -0.22 1.48 -2.23; O -2.59 -0.38 -0.60; In 0.90 2.48 -0.55; O -0.55 -1.37 -2.38; O 2.34 -0.29 1.62; O -1.87 1.12 1.93; O 1.95 -1.92 -1.28; O 1.05 2.47 1.46; Ga 3.03 -0.62 -0.15; In -2.28 1.46 -1.85", "its_own_atoms'_wavenumbers_cm⁻¹": [358, 280, 193], "formation_energy_eV": {"r²SCAN": -2.91, "HSE06": -2.87, "DD-PBE0": -3.24, "HISS": -3.57, "HSE06, relaxed": -2.89}, "of_which_the_images'_correction_in_r²SCAN_eV": 0.09, "to_add_for_a_free_energy_eV": {"against": "1 bar of F₂", "100 °C": 0.32, "250 °C": 0.44}}], "note_on_the_runs": "A run of rough relaxations has up to four, with the time of all and the steps of the longest.", "run_times": ["rough r²SCAN relaxations of a search, in our DFT code, 13 runs (168 to 169 atoms): 118 to 2,894 s each on 4 vCPUs (AMD EPYC, Intel Xeon).", "relaxations with a learned potential, and not DFT (169 atoms): 7 s on one shared H100.", "r²SCAN relaxation and single point, in our DFT code (169 atoms): 206 s on 8 vCPUs (AMD EPYC).", "single points in HSE06, DD-PBE0, HISS, with the search for lower states, in our DFT code (169 atoms): 57 s on one H100.", "HSE06 relaxation and single point, in our DFT code (169 atoms): 23 s on one H100.", "r²SCAN force constants by finite differences, in our DFT code, 2 runs (168 to 169 atoms): 270 to 439 s each on 8 vCPUs (AMD EPYC, Intel Xeon).", "the molecule F₂ in each method, with its modes, in our DFT code (2 atoms): 148 s on 8 vCPUs (AMD EPYC).", "rough r²SCAN relaxations of a search, in our DFT code (168 atoms): 50 s on 8 vCPUs (AMD EPYC).", "r²SCAN relaxation and single point, in our DFT code (168 atoms): 13 s on one H200.", "single points in HSE06, DD-PBE0, HISS, with the search for lower states, in our DFT code (168 atoms): 40 s on one H200.", "HSE06 relaxation and single point, in our DFT code (168 atoms): 31 s on one H200.", "single points in r²SCAN, HSE06, DD-PBE0, HISS, with the search for lower states, in our DFT code (168 atoms): 127 s on one H200.", "single points in HSE06, with the search for lower states, in our DFT code (168 atoms): 43 s on one H200."]}